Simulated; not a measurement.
{"series": "A molecule breaks one of a surface atom's bonds (the proton's relay: none; the surface: α-quartz SiO₂(0001) with 9.7 geminal silanols per nm²; the site: 1; the bond: to *O (a back bond); the atom's end groups: Cl₃; the atom's bonds to the solid: 1; the earlier steps: 1 × HCl)", "what_changes": "the etchant", "about": "These values are gathered from the members' own records, and the series may have further members that aren't given here. A pair of members is compared in the methods that have both. The methods disagree on it if two put it in opposite orders, each by more than any stated margin, and it's otherwise too close to tell if one is within that margin. Signs are counted likewise. A percentage is null where the mean size is within the margin. Agreement between methods doesn't show that they're right.", "quantities": [{"quantity": "the barrier from the lowest earlier minimum on the surface to the saddle, in eV", "methods_and_checks": ["Plane-wave PAW DFT on slabs in VASP 6.6.1, with no zero-point terms. A learned potential proposed the structures, r²SCAN+rVV10 converged them, and any other method is a single point on those. Where 17 saddles from the same search were set against experiments, mostly for small molecules on silicon and metals, r²SCAN+rVV10's energy from the gas was off by 0.38 eV on average (70% of their mean size), and too low in 16. Against seven measured activation energies of eliminations from silanes, halodisilanes and germanes in the gas, r²SCAN+rVV10 with zero-point terms was off by 0.18 eV on average (8%), and missed our mark on the changes between like reactions (0.28 eV off, or about 100% of their mean size). On those molecules ωB97M-V (7%) and CCSD(T) (5%) met our marks. The highest step of one atom's removal didn't predict the measured activation energies of eight whole etches of Si and SiO₂, and missed our mark. Three of those, all by halogens or their atoms, had a stage for which no path to a stable product was found, and the other five were off by 0.8 eV on average (about 80%). These checks, and any counts of repeated searches, are from calculations in our DFT code, another code. The quickest 26 of 28 steps that were searched afresh in both codes had the same sort of outcome, though in one a search found only a part of the path. Their r²SCAN+rVV10 barriers and other energies differed by a mean 0.018 eV (under 2%), and by at most 0.05 eV but for two reaction energies (0.13 and 0.28 eV), whose searches probably found different products. The other 2 weren't compared. RPBE has no dispersion term, so can put a state that dispersion binds, as it does a large adsorbed molecule, far too high. The methods' agreement is therefore also counted without it. A value “on a cluster” is a hybrid's on the slab, corrected to the named method on a cluster that is cut from it, and so isn't independent of that hybrid's."], "members": [{"member": "HCl", "note": "Its own record lists a doubt.", "r²SCAN+rVV10": 2.23, "CCSD(T) on a cluster": 2.51, "HSE06-D3(BJ)": 2.27, "rev-vdW-DF2": 2.08, "RPBE": 2.53, "ωB97M-V on a cluster": 2.39}, {"member": "HF", "note": "Its own record lists a doubt.", "r²SCAN+rVV10": 1.31, "CCSD(T) on a cluster": 1.57, "HSE06-D3(BJ)": 1.44, "rev-vdW-DF2": 1.24, "RPBE": 1.54, "ωB97M-V on a cluster": 1.44}], "agreement": {"margin": 0.03, "all methods but CCSD(T) on a cluster and RPBE and ωB97M-V on a cluster": {"on_each_member's_sign": {"agree": 2, "disagree": 0}, "on_each_pair's_order": {"agree": 1, "disagree": 0}}, "all methods": {"on_each_member's_sign": {"agree": 2, "disagree": 0}, "on_each_pair's_order": {"agree": 1, "disagree": 0}}, "HSE06-D3(BJ) against r²SCAN+rVV10": {"on_each_member's_sign": {"agree": 2, "disagree": 0}, "on_each_pair's_order": {"agree": 1, "disagree": 0}, "mean_difference": 0.085, "mean_absolute_difference_as_percent_of_the_mean_size": 4.8, "mean_absolute_difference_in_changes_between_members_as_percent_of_their_mean_size": 9.8}, "rev-vdW-DF2 against r²SCAN+rVV10": {"on_each_member's_sign": {"agree": 2, "disagree": 0}, "on_each_pair's_order": {"agree": 1, "disagree": 0}, "mean_difference": -0.11, "mean_absolute_difference_as_percent_of_the_mean_size": 6.2, "mean_absolute_difference_in_changes_between_members_as_percent_of_their_mean_size": 8.7}, "CCSD(T) on a cluster against r²SCAN+rVV10": {"on_each_member's_sign": {"agree": 2, "disagree": 0}, "on_each_pair's_order": {"agree": 1, "disagree": 0}, "mean_difference": 0.27, "mean_absolute_difference_as_percent_of_the_mean_size": 15.3, "mean_absolute_difference_in_changes_between_members_as_percent_of_their_mean_size": 2.2}, "RPBE against r²SCAN+rVV10": {"on_each_member's_sign": {"agree": 2, "disagree": 0}, "on_each_pair's_order": {"agree": 1, "disagree": 0}, "mean_difference": 0.265, "mean_absolute_difference_as_percent_of_the_mean_size": 15.0, "mean_absolute_difference_in_changes_between_members_as_percent_of_their_mean_size": 7.6}, "ωB97M-V on a cluster against r²SCAN+rVV10": {"on_each_member's_sign": {"agree": 2, "disagree": 0}, "on_each_pair's_order": {"agree": 1, "disagree": 0}, "mean_difference": 0.145, "mean_absolute_difference_as_percent_of_the_mean_size": 8.2, "mean_absolute_difference_in_changes_between_members_as_percent_of_their_mean_size": 3.3}}}, {"quantity": "the largest rise on the whole way from the reactants to the products, any desorption included, in eV", "methods_and_checks": ["Plane-wave PAW DFT on slabs in VASP 6.6.1, with no zero-point terms. A learned potential proposed the structures, r²SCAN+rVV10 converged them, and any other method is a single point on those. Where 17 saddles from the same search were set against experiments, mostly for small molecules on silicon and metals, r²SCAN+rVV10's energy from the gas was off by 0.38 eV on average (70% of their mean size), and too low in 16. Against seven measured activation energies of eliminations from silanes, halodisilanes and germanes in the gas, r²SCAN+rVV10 with zero-point terms was off by 0.18 eV on average (8%), and missed our mark on the changes between like reactions (0.28 eV off, or about 100% of their mean size). On those molecules ωB97M-V (7%) and CCSD(T) (5%) met our marks. The highest step of one atom's removal didn't predict the measured activation energies of eight whole etches of Si and SiO₂, and missed our mark. Three of those, all by halogens or their atoms, had a stage for which no path to a stable product was found, and the other five were off by 0.8 eV on average (about 80%). These checks, and any counts of repeated searches, are from calculations in our DFT code, another code. The quickest 26 of 28 steps that were searched afresh in both codes had the same sort of outcome, though in one a search found only a part of the path. Their r²SCAN+rVV10 barriers and other energies differed by a mean 0.018 eV (under 2%), and by at most 0.05 eV but for two reaction energies (0.13 and 0.28 eV), whose searches probably found different products. The other 2 weren't compared. RPBE has no dispersion term, so can put a state that dispersion binds, as it does a large adsorbed molecule, far too high. The methods' agreement is therefore also counted without it. A value “on a cluster” is a hybrid's on the slab, corrected to the named method on a cluster that is cut from it, and so isn't independent of that hybrid's."], "members": [{"member": "HCl", "note": "Its own record lists a doubt.", "r²SCAN+rVV10": 2.23, "CCSD(T) on a cluster": 2.51, "HSE06-D3(BJ)": 2.27, "rev-vdW-DF2": 2.08, "RPBE": 2.53, "ωB97M-V on a cluster": 2.39}, {"member": "HF", "note": "Its own record lists a doubt.", "r²SCAN+rVV10": 1.31, "CCSD(T) on a cluster": 1.57, "HSE06-D3(BJ)": 1.44, "rev-vdW-DF2": 1.24, "RPBE": 1.54, "ωB97M-V on a cluster": 1.44}], "agreement": {"margin": 0.03, "all methods but CCSD(T) on a cluster and RPBE and ωB97M-V on a cluster": {"on_each_member's_sign": {"agree": 2, "disagree": 0}, "on_each_pair's_order": {"agree": 1, "disagree": 0}}, "all methods": {"on_each_member's_sign": {"agree": 2, "disagree": 0}, "on_each_pair's_order": {"agree": 1, "disagree": 0}}, "HSE06-D3(BJ) against r²SCAN+rVV10": {"on_each_member's_sign": {"agree": 2, "disagree": 0}, "on_each_pair's_order": {"agree": 1, "disagree": 0}, "mean_difference": 0.085, "mean_absolute_difference_as_percent_of_the_mean_size": 4.8, "mean_absolute_difference_in_changes_between_members_as_percent_of_their_mean_size": 9.8}, "rev-vdW-DF2 against r²SCAN+rVV10": {"on_each_member's_sign": {"agree": 2, "disagree": 0}, "on_each_pair's_order": {"agree": 1, "disagree": 0}, "mean_difference": -0.11, "mean_absolute_difference_as_percent_of_the_mean_size": 6.2, "mean_absolute_difference_in_changes_between_members_as_percent_of_their_mean_size": 8.7}, "CCSD(T) on a cluster against r²SCAN+rVV10": {"on_each_member's_sign": {"agree": 2, "disagree": 0}, "on_each_pair's_order": {"agree": 1, "disagree": 0}, "mean_difference": 0.27, "mean_absolute_difference_as_percent_of_the_mean_size": 15.3, "mean_absolute_difference_in_changes_between_members_as_percent_of_their_mean_size": 2.2}, "RPBE against r²SCAN+rVV10": {"on_each_member's_sign": {"agree": 2, "disagree": 0}, "on_each_pair's_order": {"agree": 1, "disagree": 0}, "mean_difference": 0.265, "mean_absolute_difference_as_percent_of_the_mean_size": 15.0, "mean_absolute_difference_in_changes_between_members_as_percent_of_their_mean_size": 7.6}, "ωB97M-V on a cluster against r²SCAN+rVV10": {"on_each_member's_sign": {"agree": 2, "disagree": 0}, "on_each_pair's_order": {"agree": 1, "disagree": 0}, "mean_difference": 0.145, "mean_absolute_difference_as_percent_of_the_mean_size": 8.2, "mean_absolute_difference_in_changes_between_members_as_percent_of_their_mean_size": 3.3}}}, {"quantity": "the saddle's energy from the gas, in eV", "methods_and_checks": ["Plane-wave PAW DFT on slabs in VASP 6.6.1, with no zero-point terms. A learned potential proposed the structures, r²SCAN+rVV10 converged them, and any other method is a single point on those. Where 17 saddles from the same search were set against experiments, mostly for small molecules on silicon and metals, r²SCAN+rVV10's energy from the gas was off by 0.38 eV on average (70% of their mean size), and too low in 16. Against seven measured activation energies of eliminations from silanes, halodisilanes and germanes in the gas, r²SCAN+rVV10 with zero-point terms was off by 0.18 eV on average (8%), and missed our mark on the changes between like reactions (0.28 eV off, or about 100% of their mean size). On those molecules ωB97M-V (7%) and CCSD(T) (5%) met our marks. The highest step of one atom's removal didn't predict the measured activation energies of eight whole etches of Si and SiO₂, and missed our mark. Three of those, all by halogens or their atoms, had a stage for which no path to a stable product was found, and the other five were off by 0.8 eV on average (about 80%). These checks, and any counts of repeated searches, are from calculations in our DFT code, another code. The quickest 26 of 28 steps that were searched afresh in both codes had the same sort of outcome, though in one a search found only a part of the path. Their r²SCAN+rVV10 barriers and other energies differed by a mean 0.018 eV (under 2%), and by at most 0.05 eV but for two reaction energies (0.13 and 0.28 eV), whose searches probably found different products. The other 2 weren't compared. RPBE has no dispersion term, so can put a state that dispersion binds, as it does a large adsorbed molecule, far too high. The methods' agreement is therefore also counted without it. A value “on a cluster” is a hybrid's on the slab, corrected to the named method on a cluster that is cut from it, and so isn't independent of that hybrid's."], "members": [{"member": "HCl", "note": "Its own record lists a doubt.", "r²SCAN+rVV10": 1.85, "CCSD(T) on a cluster": 2.17, "HSE06-D3(BJ)": 1.92, "rev-vdW-DF2": 1.75, "RPBE": 2.54, "ωB97M-V on a cluster": 2.05}, {"member": "HF", "note": "Its own record lists a doubt.", "r²SCAN+rVV10": 0.83, "CCSD(T) on a cluster": 1.17, "HSE06-D3(BJ)": 1.03, "rev-vdW-DF2": 0.83, "RPBE": 1.34, "ωB97M-V on a cluster": 1.03}], "agreement": {"margin": 0.03, "all methods but CCSD(T) on a cluster and RPBE and ωB97M-V on a cluster": {"on_each_member's_sign": {"agree": 2, "disagree": 0}, "on_each_pair's_order": {"agree": 1, "disagree": 0}}, "all methods": {"on_each_member's_sign": {"agree": 2, "disagree": 0}, "on_each_pair's_order": {"agree": 1, "disagree": 0}}, "HSE06-D3(BJ) against r²SCAN+rVV10": {"on_each_member's_sign": {"agree": 2, "disagree": 0}, "on_each_pair's_order": {"agree": 1, "disagree": 0}, "mean_difference": 0.135, "mean_absolute_difference_as_percent_of_the_mean_size": 10.1, "mean_absolute_difference_in_changes_between_members_as_percent_of_their_mean_size": 12.7}, "rev-vdW-DF2 against r²SCAN+rVV10": {"on_each_member's_sign": {"agree": 2, "disagree": 0}, "on_each_pair's_order": {"agree": 1, "disagree": 0}, "mean_difference": -0.05, "mean_absolute_difference_as_percent_of_the_mean_size": 3.7, "mean_absolute_difference_in_changes_between_members_as_percent_of_their_mean_size": 9.8}, "CCSD(T) on a cluster against r²SCAN+rVV10": {"on_each_member's_sign": {"agree": 2, "disagree": 0}, "on_each_pair's_order": {"agree": 1, "disagree": 0}, "mean_difference": 0.33, "mean_absolute_difference_as_percent_of_the_mean_size": 24.6, "mean_absolute_difference_in_changes_between_members_as_percent_of_their_mean_size": 2.0}, "RPBE against r²SCAN+rVV10": {"on_each_member's_sign": {"agree": 2, "disagree": 0}, "on_each_pair's_order": {"agree": 1, "disagree": 0}, "mean_difference": 0.6, "mean_absolute_difference_as_percent_of_the_mean_size": 44.8, "mean_absolute_difference_in_changes_between_members_as_percent_of_their_mean_size": 17.6}, "ωB97M-V on a cluster against r²SCAN+rVV10": {"on_each_member's_sign": {"agree": 2, "disagree": 0}, "on_each_pair's_order": {"agree": 1, "disagree": 0}, "mean_difference": 0.2, "mean_absolute_difference_as_percent_of_the_mean_size": 14.9, "mean_absolute_difference_in_changes_between_members_as_percent_of_their_mean_size": 0.0}}}, {"quantity": "the adsorption energy, in eV", "methods_and_checks": ["Plane-wave PAW DFT on slabs in VASP 6.6.1, with no zero-point terms. A learned potential proposed the structures, r²SCAN+rVV10 converged them, and any other method is a single point on those. Where 17 saddles from the same search were set against experiments, mostly for small molecules on silicon and metals, r²SCAN+rVV10's energy from the gas was off by 0.38 eV on average (70% of their mean size), and too low in 16. Against seven measured activation energies of eliminations from silanes, halodisilanes and germanes in the gas, r²SCAN+rVV10 with zero-point terms was off by 0.18 eV on average (8%), and missed our mark on the changes between like reactions (0.28 eV off, or about 100% of their mean size). On those molecules ωB97M-V (7%) and CCSD(T) (5%) met our marks. The highest step of one atom's removal didn't predict the measured activation energies of eight whole etches of Si and SiO₂, and missed our mark. Three of those, all by halogens or their atoms, had a stage for which no path to a stable product was found, and the other five were off by 0.8 eV on average (about 80%). These checks, and any counts of repeated searches, are from calculations in our DFT code, another code. The quickest 26 of 28 steps that were searched afresh in both codes had the same sort of outcome, though in one a search found only a part of the path. Their r²SCAN+rVV10 barriers and other energies differed by a mean 0.018 eV (under 2%), and by at most 0.05 eV but for two reaction energies (0.13 and 0.28 eV), whose searches probably found different products. The other 2 weren't compared. RPBE has no dispersion term, so can put a state that dispersion binds, as it does a large adsorbed molecule, far too high. The methods' agreement is therefore also counted without it. A value “on a cluster” is a hybrid's on the slab, corrected to the named method on a cluster that is cut from it, and so isn't independent of that hybrid's."], "members": [{"member": "HCl", "note": "Its own record lists a doubt.", "r²SCAN+rVV10": -0.38, "CCSD(T) on a cluster": -0.34, "HSE06-D3(BJ)": -0.35, "rev-vdW-DF2": -0.33, "RPBE": 0.02, "ωB97M-V on a cluster": -0.34}, {"member": "HF", "note": "Its own record lists a doubt.", "r²SCAN+rVV10": -0.48, "CCSD(T) on a cluster": -0.4, "HSE06-D3(BJ)": -0.41, "rev-vdW-DF2": -0.42, "RPBE": -0.19, "ωB97M-V on a cluster": -0.41}], "agreement": {"margin": 0.03, "all methods but CCSD(T) on a cluster and RPBE and ωB97M-V on a cluster": {"on_each_member's_sign": {"agree": 2, "disagree": 0}, "on_each_pair's_order": {"agree": 1, "disagree": 0}}, "all methods": {"on_each_member's_sign": {"agree": 1, "disagree": 0, "too_close_to_tell": 1}, "on_each_pair's_order": {"agree": 1, "disagree": 0}}, "HSE06-D3(BJ) against r²SCAN+rVV10": {"on_each_member's_sign": {"agree": 2, "disagree": 0}, "on_each_pair's_order": {"agree": 1, "disagree": 0}, "mean_difference": 0.05, "mean_absolute_difference_as_percent_of_the_mean_size": 11.6, "mean_absolute_difference_in_changes_between_members_as_percent_of_their_mean_size": 40.0}, "rev-vdW-DF2 against r²SCAN+rVV10": {"on_each_member's_sign": {"agree": 2, "disagree": 0}, "on_each_pair's_order": {"agree": 1, "disagree": 0}, "mean_difference": 0.055, "mean_absolute_difference_as_percent_of_the_mean_size": 12.8, "mean_absolute_difference_in_changes_between_members_as_percent_of_their_mean_size": 10.0}, "CCSD(T) on a cluster against r²SCAN+rVV10": {"on_each_member's_sign": {"agree": 2, "disagree": 0}, "on_each_pair's_order": {"agree": 1, "disagree": 0}, "mean_difference": 0.06, "mean_absolute_difference_as_percent_of_the_mean_size": 14.0, "mean_absolute_difference_in_changes_between_members_as_percent_of_their_mean_size": 40.0}, "RPBE against r²SCAN+rVV10": {"on_each_member's_sign": {"agree": 1, "disagree": 0, "too_close_to_tell": 1}, "on_each_pair's_order": {"agree": 1, "disagree": 0}, "mean_difference": 0.345, "mean_absolute_difference_as_percent_of_the_mean_size": 80.2, "mean_absolute_difference_in_changes_between_members_as_percent_of_their_mean_size": 110.0}, "ωB97M-V on a cluster against r²SCAN+rVV10": {"on_each_member's_sign": {"agree": 2, "disagree": 0}, "on_each_pair's_order": {"agree": 1, "disagree": 0}, "mean_difference": 0.055, "mean_absolute_difference_as_percent_of_the_mean_size": 12.8, "mean_absolute_difference_in_changes_between_members_as_percent_of_their_mean_size": 30.0}}}, {"quantity": "the reaction energy, in eV", "methods_and_checks": ["Plane-wave PAW DFT on slabs in VASP 6.6.1, with no zero-point terms. A learned potential proposed the structures, r²SCAN+rVV10 converged them, and any other method is a single point on those. Where 17 saddles from the same search were set against experiments, mostly for small molecules on silicon and metals, r²SCAN+rVV10's energy from the gas was off by 0.38 eV on average (70% of their mean size), and too low in 16. Against seven measured activation energies of eliminations from silanes, halodisilanes and germanes in the gas, r²SCAN+rVV10 with zero-point terms was off by 0.18 eV on average (8%), and missed our mark on the changes between like reactions (0.28 eV off, or about 100% of their mean size). On those molecules ωB97M-V (7%) and CCSD(T) (5%) met our marks. The highest step of one atom's removal didn't predict the measured activation energies of eight whole etches of Si and SiO₂, and missed our mark. Three of those, all by halogens or their atoms, had a stage for which no path to a stable product was found, and the other five were off by 0.8 eV on average (about 80%). These checks, and any counts of repeated searches, are from calculations in our DFT code, another code. The quickest 26 of 28 steps that were searched afresh in both codes had the same sort of outcome, though in one a search found only a part of the path. Their r²SCAN+rVV10 barriers and other energies differed by a mean 0.018 eV (under 2%), and by at most 0.05 eV but for two reaction energies (0.13 and 0.28 eV), whose searches probably found different products. The other 2 weren't compared. RPBE has no dispersion term, so can put a state that dispersion binds, as it does a large adsorbed molecule, far too high. The methods' agreement is therefore also counted without it. A value “on a cluster” is a hybrid's on the slab, corrected to the named method on a cluster that is cut from it, and so isn't independent of that hybrid's."], "members": [{"member": "HCl", "note": "Its own record lists a doubt.", "r²SCAN+rVV10": 0.09, "CCSD(T) on a cluster": 0.16, "HSE06-D3(BJ)": 0.06, "rev-vdW-DF2": -0.08, "RPBE": -1.29, "ωB97M-V on a cluster": 0.11}, {"member": "HF", "note": "Its own record lists a doubt.", "r²SCAN+rVV10": -0.44, "CCSD(T) on a cluster": -0.39, "HSE06-D3(BJ)": -0.37, "rev-vdW-DF2": -0.54, "RPBE": -1.75, "ωB97M-V on a cluster": -0.41}], "agreement": {"margin": 0.03, "all methods but CCSD(T) on a cluster and RPBE and ωB97M-V on a cluster": {"on_each_member's_sign": {"agree": 1, "disagree": 1}, "on_each_pair's_order": {"agree": 1, "disagree": 0}}, "all methods": {"on_each_member's_sign": {"agree": 1, "disagree": 1}, "on_each_pair's_order": {"agree": 1, "disagree": 0}}, "HSE06-D3(BJ) against r²SCAN+rVV10": {"on_each_member's_sign": {"agree": 2, "disagree": 0}, "on_each_pair's_order": {"agree": 1, "disagree": 0}, "mean_difference": 0.02, "mean_absolute_difference_as_percent_of_the_mean_size": 18.9, "mean_absolute_difference_in_changes_between_members_as_percent_of_their_mean_size": 18.9}, "rev-vdW-DF2 against r²SCAN+rVV10": {"on_each_member's_sign": {"agree": 1, "disagree": 1}, "on_each_pair's_order": {"agree": 1, "disagree": 0}, "mean_difference": -0.135, "mean_absolute_difference_as_percent_of_the_mean_size": 50.9, "mean_absolute_difference_in_changes_between_members_as_percent_of_their_mean_size": 13.2}, "CCSD(T) on a cluster against r²SCAN+rVV10": {"on_each_member's_sign": {"agree": 2, "disagree": 0}, "on_each_pair's_order": {"agree": 1, "disagree": 0}, "mean_difference": 0.06, "mean_absolute_difference_as_percent_of_the_mean_size": 22.6, "mean_absolute_difference_in_changes_between_members_as_percent_of_their_mean_size": 3.8}, "RPBE against r²SCAN+rVV10": {"on_each_member's_sign": {"agree": 1, "disagree": 1}, "on_each_pair's_order": {"agree": 1, "disagree": 0}, "mean_difference": -1.35, "mean_absolute_difference_as_percent_of_the_mean_size": 507.5, "mean_absolute_difference_in_changes_between_members_as_percent_of_their_mean_size": 13.2}, "ωB97M-V on a cluster against r²SCAN+rVV10": {"on_each_member's_sign": {"agree": 2, "disagree": 0}, "on_each_pair's_order": {"agree": 1, "disagree": 0}, "mean_difference": 0.025, "mean_absolute_difference_as_percent_of_the_mean_size": 9.4, "mean_absolute_difference_in_changes_between_members_as_percent_of_their_mean_size": 1.9}}}]}